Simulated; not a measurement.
{"formula": "Rb2Cu2TiS4", "space_group": "P4_2/mcm", "property": "point defect", "of": {"defect": "Co on Cu's site"}, "method": {"name": "HSE06 supercell at one k-point, with the atoms held where r²SCAN left them after a search in PBEsol, and corrected for its size", "program": "VASP 6.6.1, with our DFT code for the band gap and the permittivities, and pydefect 0.10.1 for the correction", "known_error": "Twelve levels of V to Ni in five semiconductors, none an oxide or halide, lay 0.2 eV too near the valence band on average and up to 0.75."}, "notes": ["Charges from +4 to −2 were calculated, in a supercell of 72 atoms whose images lie 11.2 Å apart. There, at one mean-value k-point, away from Γ, VASP relaxed 35 defect structures with PBEsol, and then, with r²SCAN, the best at each charge that the defect held. A relaxation stops, often at its first step in the second functional, once it is predicted to gain under 4 meV more in the first or 8 meV in the second, and that gain is counted. One that runs out of steps may have up to 50 meV left. The size correction (after Kumagai and Oba) uses a static permittivity of 7.1 to 8.1 by axis.", "Only the nearest neighbours are listed, so longer bonds may be left out.", "The remaining notes are on the crystal's structure and ground state.", "r²SCAN puts Cu's and Ag's filled d levels too high, so such a compound's gap is typically 0.6 to 1.1 eV too narrow, and can close."], "caution": "Some of these results are doubtful; see the notes after them.", "structure": {"cell": {"a": 5.591, "c": 13.294}, "sites": [["Rb", "4i", 0.2611, 0.2611, 0], ["Cu", "4e", 0, 0.5, 0.25], ["Ti", "2b", 0, 0, 0.25], ["S", "8o", 0.2387, 0.2387, 0.3454]], "relaxed_in": "r²SCAN", "starting_structure": "a measured one from the Crystallography Open Database"}, "values": {"host_band_gap_eV": 2.64, "stable_charges": [1, 0], "further_charges_may_be_stable": true, "transition_levels": [{"charges": "+1/0", "above_valence_band_eV": 0.85, "below_conduction_band_eV": 1.78}]}, "ground_state": {"method": "r²SCAN", "program": "our DFT code", "energy_above_hull_meV_per_atom": 0, "magnetic_order": "none"}, "notes_on_the_results": {"notes": ["VASP then ran HSE06 on six of the defect's structures and on the perfect cell, with the atoms held. Those are the states that were stable in r²SCAN or might become so, with any other spin that lay lowest in PBEsol but that neither of the two could hold, and the hybrid hasn't tested any other charge. The valence-band top is the perfect cell's highest level, moved by r²SCAN's step from its k-point to the true top, and the gap of 2.6 eV is HSE06's by our DFT code.", "As the Fermi level rises through the gap, the defect's charge goes from +1 to 0. (+1/0) lies 0.85 eV above the valence-band top and 1.78 eV below the conduction-band bottom. No negative state was found to be stable in the gap (though the crossing (0/−1) lies only 0.07 eV inside the conduction band).", "Counting from the valence-band top, the study from r²SCAN's energies, in the same gap, has (+1/0) at 0.82 eV; (0/−1) at 2.58 eV.", "At a charge of +1, with three unpaired electrons and 88% of the atoms' spin on one Co, it has 4 S at 2.30 Å and 2 Ti at 2.83 Å, where Cu had 4 S at 2.35 Å and 2 Ti at 2.80 Å. At a charge of 0, with two unpaired electrons and 89% of the atoms' spin on one Co, it has 4 S at 2.30 to 2.34 Å and 2 Ti at 2.79 Å, where Cu had 4 S at 2.35 Å and 2 Ti at 2.80 Å.", "In HSE06 some of the charge is in a band at a charge of +2, so that state is left out.", "Where Co has a partly filled d or f shell, its levels are less sure, since its structures and spins come from semilocal functionals, and a hybrid too can misplace such a shell. At a charge of −2 a state with two unpaired electrons lay lowest in PBEsol, but had some of its charge in a band. So the one that was kept, with no unpaired electrons, may be an excited state, and that charge more stable than it seems.", "These further numbers aren't settled. States at a charge of +4 and −2 aren't counted, since a carrier is held only weakly or loosely, and a distortion that wasn't calculated might trap it. If they are counted, then by HSE06's own states, at +4, +2, +1, 0, −1 and −2, the uncounted state at a charge of +4 misses being stable by 1.52 eV, and the uncounted state at a charge of −2 misses being stable by 0.18 eV. The energy of so spread an electron depends on the cell. At its one k-point, the perfect crystal's lowest empty level lies 0.19 eV above the conduction-band bottom, and the electron gains up to 0.08 eV by exchange with itself. The energy of so spread a hole depends on the cell. At its one k-point, the perfect crystal's highest filled level lies 0.12 eV below the valence-band top, and the hole gains up to 0.08 eV by exchange with itself.", "HSE06 often makes so wide a gap too narrow, by a few tenths of an eV or, in the widest, by over 2 eV, so levels may lie further from one edge or both than is given, and one just inside the true gap may be missed."]}, "run_times": {"this_property": ["Our DFT code, r²SCAN single point (18 atoms, 32 k-points): 9 s on 4 vCPUs (AMD EPYC).", "Our DFT code, HSE06 single point with band energies (18 atoms, 32 k-points, bands at 1 k-point): 68 s on 16 vCPUs (Intel Xeon).", "Our DFT code, r²SCAN single point with band energies (18 atoms, 64 k-points, bands at 4 k-points): 28 s on 4 vCPUs (Intel Xeon).", "Our DFT code, r²SCAN DFPT Γ-point phonons, permittivity and Born charges with their ground state (18 atoms, 32 k-points, further k-points of its own for the field's response): 53 s on 16 vCPUs (Intel Xeon).", "pydefect, finite-size charge corrections, 41 runs: 2 to 3 s each on 4 vCPUs (AMD EPYC), summing to 98 s.", "Its runs, timed or not, include those on the perfect crystal, and the semilocal search for the defect's structures."]}}